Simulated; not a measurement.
{"formula": "C9H14CdKN3O10", "space_group": "P-1", "property": "orbital make-up of the electronic states", "method": {"name": "r²SCAN+rVV10, with Löwdin's projections of the states", "program": "our DFT code", "known_error": "In our tests on 61 crystals, our DFT code and VASP agreed within 0.05 eV on a centre and 1 point on a share nine times in ten, but another choice of orbitals often changes a share by 10 to 60% of itself, and typically moves a centre by 0.1 eV, or by 0.3 for an early metal's d and 0.7 for a metal's p."}, "notes": ["Our DFT code projects the states on free atoms' orbitals, made orthogonal by Löwdin's method, and our own script averages over energy, so counts and shares are approximate.", "A shell's centre is the mean energy of the middle 80% of its filled states, over all its element's atoms, and its marks are the means around their 10% and 90% points. Its count includes its share of the bonds, so a formally empty shell has one too.", "In our tests against measurement (in arXiv:1505.05245 and arXiv:2007.11150), r²SCAN put the d states of Zn and Cd 1.6 to 3.2 eV too high.", "Energies are from the valence-band top, and states are counted down to −12 eV, or −17 for K 3p and Cd 4d. A shell may have gaps between its marks, so its centre is a mean and needn't be a level. Weight in a distant band can pull a mark far out, and the centre too.", "The shares of the highest filled and the lowest empty state are means over any states that are degenerate with them. Those within 0.3 eV can differ, since a flatter band nearby can outweigh that state.", "The rest of the states lies in shells that aren't named, such as most elements' outer s, or in no orbital, as between the atoms. Most metals' empty p shells aren't projected on, so their neighbours' counts and shares take in part of that weight.", "The remaining notes are on the crystal's structure and ground state.", "The gap in r²SCAN+rVV10 is typically 20 to 30% too narrow, by our tests."], "caution": "Some of these results are doubtful; see the notes after them.", "structure": {"cell": {"a": 8.34, "b": 9.386, "c": 9.819, "alpha": 95.63, "beta": 91, "gamma": 110.44}, "sites": [["K", "2i", 0.0447, 0.2932, 0.1628], ["Cd", "2i", 0.493, 0.6716, 0.7404], ["C", "2i", -0.0097, 0.8135, 0.4094], ["C", "2i", 0.0006, 0.6626, 0.3458], ["C", "2i", 0.176, 0.455, 0.6913], ["C", "2i", 0.2265, 0.942, 0.5779], ["C", "2i", 0.2328, 0.0394, 0.3566], ["C", "2i", 0.344, 0.1792, 0.8431], ["C", "2i", 0.4072, 0.2271, 0.9911], ["C", "2i", 0.4394, 0.0922, 0.7592], ["C", "2i", 0.4609, 0.1653, 0.5229], ["O", "2i", 0.1567, 0.8504, 0.6574], ["O", "2i", 0.1582, 0.0343, 0.2451], ["O", "2i", 0.1954, 0.5665, 0.7799], ["O", "2i", 0.2004, 0.8436, 0.0298], ["O", "2i", 0.2534, 0.5764, 0.1094], ["O", "2i", 0.3037, 0.4389, 0.6308], ["O", "2i", 0.3032, 0.429, 0.3549], ["O", "2i", 0.3689, 0.3346, 0.0544], ["O", "2i", 0.4001, 0.7335, 0.4428], ["O", "2i", 0.5093, 0.8396, 0.9491], ["N", "2i", 0.1577, 0.9323, 0.4467], ["N", "2i", 0.3756, 0.064, 0.6149], ["N", "2i", 0.387, 0.147, 0.3954], ["H", "2i", 0.0741, 0.1409, 0.6627], ["H", "2i", 0.0798, 0.2042, 0.4977], ["H", "2i", 0.0754, 0.6768, 0.2549], ["H", "2i", 0.0658, 0.6168, 0.4186], ["H", "2i", 0.229, 0.6545, 0.0637], ["H", "2i", 0.1932, 0.9171, 0.1046], ["H", "2i", 0.3049, 0.524, 1.0438], ["H", "2i", 0.2081, 0.1076, 0.8436], ["H", "2i", 0.3205, 0.8774, 0.0073], ["H", "2i", 0.3063, 0.4261, 0.4548], ["H", "2i", 0.3348, 0.5377, 0.3457], ["H", "2i", 0.3508, 0.2818, 0.7963], ["H", "2i", 0.4228, -0.0172, 0.7961], ["H", "2i", 0.425, 0.8392, 0.2387]], "relaxed_in": "r²SCAN+rVV10", "starting_structure": "a measured one from the Crystallography Open Database"}, "values": {"filled_shells": {"K 3p": {"electrons_per_atom": 6.0, "centre_eV": -10.6, "lower_mark_eV": -10.8, "upper_mark_eV": -10.5}, "Cd 4d": {"electrons_per_atom": 10.0, "centre_eV": -5.94, "lower_mark_eV": -6.6, "upper_mark_eV": -4.2}, "C 2p": {"electrons_per_atom": 2.3, "centre_eV": -5.19, "lower_mark_eV": -9.5, "upper_mark_eV": -2.1}, "O 2p": {"electrons_per_atom": 4.8, "centre_eV": -2.83, "lower_mark_eV": -6.8, "upper_mark_eV": -0.4}, "N 2p": {"electrons_per_atom": 3.8, "centre_eV": -5.06, "lower_mark_eV": -11.1, "upper_mark_eV": -0.5}, "H 1s": {"electrons_per_atom": 0.6, "centre_eV": -5.2, "lower_mark_eV": -8.9, "upper_mark_eV": -2.3}}, "shares_within_0.3_eV_of_the_valence_band_top_percent": {"O 2p": 84, "N 2p": 8, "C 2p": 4, "Cd 4d": 2, "H 1s": 1, "the rest": 2}, "shares_within_0.3_eV_of_the_conduction_band_bottom_percent": {"C 2p": 53, "O 2p": 24, "N 2p": 12, "H 1s": 2, "the rest": 9}, "shares_of_the_highest_filled_state_percent": {"O 2p": 89, "C 2p": 3, "Cd 4d": 3, "N 2p": 2, "H 1s": 1, "the rest": 2}, "shares_of_the_lowest_empty_state_percent": {"C 2p": 53, "O 2p": 25, "N 2p": 10, "H 1s": 2, "the rest": 10}}, "ground_state": {"method": "r²SCAN+rVV10", "program": "our DFT code", "energy_above_hull_meV_per_atom": 97, "magnetic_order": "none"}, "notes_on_the_results": {"notes": ["What a shell has below the lowest energy that is counted, as in the 2s bands of N, O and F, is left out, so its count can be short. That limit may run through a band here, so the marks and centres of N 2p may depend on it.", "The highest energy at which K 3p holds most of the states is −10.46 eV, and the next band begins 0.35 eV above that.", "The remaining notes are on the crystal's structure and ground state.", "The crystal's relaxation moved far from the starting structure.", "Its volume ends 6% smaller than in the measured structure from which it began."]}, "run_times": {"this_property": ["Our DFT code, r²SCAN+rVV10 single point with density of states (76 atoms, 36 k-points, 294-point k-mesh for the density of states): 3.6 min on 16 vCPUs (AMD EPYC)."]}}